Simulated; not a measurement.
{"formula": "Sc2RuSn", "space_group": "P4/mmm", "property": "Mössbauer parameters", "of": {"nucleus": "99Ru"}, "method": {"name": "r²SCAN", "program": "dft", "known_error": "In our tests its isomer shifts missed 11 measured ones by 0.06 mm/s on average, of a range of 1.9."}, "notes": ["The parameters are for atoms at rest. Velocities are for the γ ray of 89.4 keV. The coupling is eQVzz, for the excited level's tabulated quadrupole moment Q of +231 mb (Stone, IAEA, INDC(NDS)-0833, 2021).", "The isomer shift is against Ru metal, from the density at the nucleus by a straight line that is fitted to the measured shifts of 11 sites. Four of those are complex ions, which we calculated in salts of our own choice. We haven't compared this nucleus's calculated couplings with measured ones.", "Spin–orbit coupling is left out, which can move the gradients at and beside Sn. In our tests it moved some heavy elements' by next to nothing, and Bi's in Bi₂Se₃ by over half."], "values": {"sites": {"Ru": {"isomer_shift_mm_per_s": 0.01, "quadrupole_coupling_mm_per_s": 0.87, "Vzz_1e21_V_per_m2": 11.3, "asymmetry": 0, "Vzz_axis": "along c"}}}, "structure": {"cell": {"a": 3.227, "c": 7.58}, "sites": [["Sc", "2g", 0, 0, 0.2034], ["Ru", "1c", 0.5, 0.5, 0], ["Sn", "1d", 0.5, 0.5, 0.5]], "relaxed_in": "r²SCAN", "starting_structure": "a calculated one from the Alexandria database"}, "ground_state": {"method": "r²SCAN", "program": "dft", "energy_above_hull_meV_per_atom": 34, "magnetic_order": "none"}, "notes_on_the_results": {"notes": ["By Löwdin's projections, Ru's d orbitals hold 7.55 electrons, and dxy + dx²−y² − (dxz + dyz)/2 − dz² is −0.15, with z along the axis of Vzz. These counts move charge from anions to cations, so they compare only between sites with like neighbours, and to about 0.03 electron. A positive imbalance makes Vzz more positive, but uneven p orbitals, which aren't counted, often outweigh it."]}, "run_times": {"this_property": ["r²SCAN single point with electric field gradients (4 atoms, 12,500 k-points): 15 s on 16 vCPUs (AMD EPYC).", "r²SCAN single point with electric field gradients (4 atoms, 5,054 k-points): 21 s on 4 vCPUs (AMD EPYC).", "r²SCAN single point (4 atoms, 2,700 k-points): 21 s on 4 vCPUs (AMD EPYC).", "Together these used 6.8 vCPU-minutes."]}}